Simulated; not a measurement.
{"formula": "MgNiO3", "space_group": "R-3", "property": "surface energy and band edges", "of": {"face": "(0 1 -1 2)", "termination": "O, with O at 0.18 Å and Mg at 0.38 Å beneath it as cut"}, "method": {"name": "r²SCAN+U (U = 2.4 eV on Ni) on a slab, with HSE06 for the band edges that are marked so", "program": "dft", "known_error": "In our tests on ten faces, ionisation energies were on average 0.4 eV off in HSE06 and 0.8 in r²SCAN, and up to 1.1 and 1.7 too low (MgO), and seven faces' affinities 0.3 and 0.4 eV off on average, and up to 0.9 and 1.2; the surface energy is untested. No slab in those tests had a U."}, "notes": ["The slab has no spin, so any moment that Ni would take up at the face is left out.", "The band edges are the crystal's own, and leave out the face's states in the gap.", "The cut breaks 7.7 Mg–O (1.99 Å) and 7.7 Ni–O (1.88 Å) bonds per nm², for the two new faces together.", "With a U, the d or f electrons at a face may have several states, and no other was sought.", "The slab is bare and stoichiometric. A learned potential (PET-OMat) chose its cut and starting positions, from which r²SCAN+U relaxed it, with its middle held. A reconstruction may have been missed.", "The remaining notes are on the crystal's structure and ground state.", "In a compound of low-spin Fe, Co or Ni without moments, the gap in r²SCAN+U can be too wide as well as too narrow."], "caution": "Some of these results are doubtful; see the notes after them.", "structure": {"cell": {"a": 4.879, "c": 13.52}, "sites": [["Mg", "6c", 0, 0, 0.1393], ["Ni", "6c", 0, 0, 0.3396], ["O", "18f", 0.0182, 0.3778, 0.923]], "relaxed_in": "r²SCAN+U (U = 2.4 eV on Ni)", "starting_structure": "a guess, made by putting other elements into another crystal's structure, and relaxing or resizing it with learned potentials", "slab": {"atoms": 50, "thickness_A": 17.9, "surface_cell": {"a": 4.88, "b": 5.31, "gamma": 90.0}}}, "values": {"surface_energy_J_per_m2": 1.45, "ionisation_energy_eV": 6.85, "electron_affinity_eV": 4.95, "ionisation_energy_hse06_eV": 7.66, "electron_affinity_hse06_eV": 4.55, "gap_at_face_eV": 1.16, "filled_surface_states_above_valence_top_eV": 0.41, "empty_surface_states_below_conduction_bottom_eV": 0.33, "tensile_surface_stress_averaged_over_directions_N_per_m": 0.5, "outer_atoms_move_out_from_slab_middle_A": {"O": -0.08}}, "ground_state": {"method": "r²SCAN+U", "program": "dft", "energy_above_hull_meV_per_atom": 78, "magnetic_order": "none"}, "notes_on_the_results": {"notes": ["The band edges in HSE06 rest on its gap for the crystal, of 3.12 eV. If this gap lies between the filled and the empty d levels of Ni, HSE06 may overstate it, since in pyrite it sets such levels over 1 eV farther apart than GW does (Zhang and Jiang, 2021, Front. Chem. 9, 747972)."]}, "run_times": {"this_property": ["The learned potential PET-OMat, first guess at the structure, which DFT may not use (10 atoms): 8 s on 4 vCPUs (Intel Xeon).", "The learned potential PET-OMat, screening and relaxations of candidate slabs, 3 runs (at most 128 atoms): from 51 s (1 face) to 5.1 min (14 faces) on 16 vCPUs, summing to 7.0 min.", "r²SCAN+U relaxation in a fixed cell, 6 runs (cell with vacuum): from 9 s (30 atoms, 16 k-points, 6 steps) to 32 s (60 atoms, 20 k-points, 4 steps) on 16 vCPUs (AMD EPYC), summing to 2.0 min.", "r²SCAN+U single point, 7 runs: from 8 s (30 atoms, 9 k-points, cell with vacuum) to 15 s (10 atoms, 312 k-points) on 4 vCPUs (AMD EPYC), summing to 79 s.", "r²SCAN+U single point, 9 runs: from 10 s (30 atoms, 20 k-points, cell with vacuum) to 3.8 min (60 atoms, 96 k-points, cell with vacuum) on 16 vCPUs (AMD EPYC), summing to 7.0 min.", "r²SCAN+U single point with band energies, 3 runs (cell with vacuum): from 25 s (50 atoms, 25 k-points, bands at 14 k-points) to 61 s (60 atoms, 24 k-points, bands at 29 k-points) on 16 vCPUs (AMD EPYC), summing to 2.4 min.", "r²SCAN+U single point with band energies, 2 runs (10 atoms, bands at 1 k-point): 6 s (100 k-points) and 6 s (98 k-points) on 4 vCPUs (AMD EPYC).", "HSE06 single point with band energies (10 atoms, 100 k-points, bands at 3 k-points): 41 s on 16 vCPUs (AMD EPYC).", "HSE06 single point, 3 runs (cell with vacuum): from 89 s (30 atoms, 9 k-points) to 18 min (40 atoms, 12 k-points) on 16 vCPUs (AMD EPYC), summing to 23 min.", "Together these used 11 vCPU-hours.", "These runs were for 4 cuts of its faces together."]}}